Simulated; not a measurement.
{"formula": "NH4OCN", "space_group": "P4/nmm", "property": "electric field gradients and quadrupole couplings", "method": {"name": "r²SCAN+rVV10", "program": "dft", "known_error": "In our tests on 74 crystals, 83 quadrupole couplings of various elements lay typically 10% from the measured ones, and within 25% four times in five, though small ones can be far off."}, "notes": ["The gradients are for atoms at rest. Vzz is the tensor's principal value of largest size. A coupling is the size of eQVzz/h, for the isotope's tabulated quadrupole moment Q (Stone, IAEA, INDC(NDS)-0833, 2021). A site's number counts its element's sites in the structure's order.", "Our tests had no ²H, and no ¹⁴N in a molecule. Where water or a CH₃, NH₃ or NH₄ group turns, a measured coupling is an average, and can be far smaller.", "The remaining notes are on the crystal's structure and ground state.", "In a crystal of molecules, the gap in r²SCAN+rVV10 was typically 35 to 45% narrower than by G₀W₀ in our tests."], "structure": {"origin_choice": 2, "cell": {"a": 4.982, "c": 5.537}, "sites": [["C", "2c", 0.25, 0.25, 0.5014], ["H", "8i", 0.25, 0.5808, 0.1081], ["O", "2c", 0.25, 0.25, 0.7175], ["N", "2a", 0.75, 0.25, 0], ["N", "2c", 0.25, 0.25, 0.2851]], "relaxed_in": "r²SCAN+rVV10", "starting_structure": "a calculated one from the Open Quantum Materials Database"}, "values": {"sites": {"C": {"Vzz_1e21_V_per_m2": -3.43, "asymmetry": 0.0}, "H": {"Vzz_1e21_V_per_m2": 2.69, "asymmetry": 0.01, "isotope": "2H", "quadrupole_coupling_size_MHz": 0.186, "highest_NQR_line_MHz": 0.14}, "O": {"Vzz_1e21_V_per_m2": 9.62, "asymmetry": 0.0, "isotope": "17O", "quadrupole_coupling_size_MHz": 5.96, "highest_NQR_line_MHz": 1.79}, "N1": {"Vzz_1e21_V_per_m2": 0.063, "asymmetry": 0.0, "Vzz_axis": "along c", "isotope": "14N", "quadrupole_coupling_size_MHz": 0.031, "highest_NQR_line_MHz": 0.023}, "N2": {"Vzz_1e21_V_per_m2": 0.109, "asymmetry": 0.0, "Vzz_axis": "along c (towards a neighbouring C)", "isotope": "14N", "quadrupole_coupling_size_MHz": 0.054, "highest_NQR_line_MHz": 0.04}}}, "ground_state": {"method": "r²SCAN+rVV10", "program": "dft", "energy_above_hull_meV_per_atom": 50, "magnetic_order": "none"}, "notes_on_the_results": {"notes": ["By Löwdin's projections, N1's p orbital along the axis of Vzz holds 1.41 electrons, and the two across it 1.41 each on average; N2's p orbital along the axis of Vzz holds 1.37 electrons, and the two across it 1.36 each on average. These counts move charge from anions to cations, so they compare only between sites with like neighbours, and to about 0.03 electron. In our tests an imbalance of under 0.2 electron followed the gradient poorly.", "The remaining notes are on the crystal's structure and ground state.", "Another structure of this formula, a measured one (COD 1566508) in space group P-42_1m, made of separate CH₄ON₂ molecules, lies 48 meV per atom below the crystal."]}, "run_times": {"this_property": ["r²SCAN+rVV10 single point with electric field gradients (16 atoms, 288 k-points): 13 s on 4 vCPUs (Intel Xeon).", "r²SCAN+rVV10 single point (16 atoms, 288 k-points): 14 s on 4 vCPUs (Intel Xeon).", "Together these used 1.8 vCPU-minutes."]}}